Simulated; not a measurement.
{"formula": "Zr4MnZn3", "space_group": "P4/mmm", "property": "plasma frequency and Fermi velocity", "method": {"name": "r²SCAN", "program": "The DFT code and BoltzTraP2 26.3.1", "known_error": "In our tests on 28 metals, its plasma frequencies missed the measured ones by 13% in the median and were mostly too high, most of all in the magnets Fe and FeSn, at 1.7 and 2.6 times the measured."}, "notes": ["BoltzTraP2 interpolated the bands from 900 irreducible k-points. The sums over the Fermi surface are at 300 K, without spin–orbit coupling. The plasma frequency is Drude's, unscreened. All electrons are taken to have one mean free path λ, which isn't calculated. Correlations that make electrons heavier are left out.", "These are the figures of the magnetic order that is given, and can change much with that order.", "The remaining notes are on the crystal's structure and ground state.", "r²SCAN can give a metal moments that are too large, or that the real one lacks, and can choose the wrong order."], "caution": "The crystal's structure or ground state is in some doubt; see the notes after the results.", "values": {"plasma_frequency_eV": 2.83, "rms_fermi_velocity_1e5_m_per_s": 3.26, "resistivity_times_mean_free_path_1e-16_ohm_m2": 21.8, "lowest_plasma_frequency_eV": 1.74, "highest_plasma_frequency_eV": 3.24, "resistivity_times_mean_free_path_along_best_axis_1e-16_ohm_m2": 16.9, "resistivity_times_mean_free_path_along_worst_axis_1e-16_ohm_m2": 52.5, "spin_polarisation_of_current_percent": -5}, "structure": {"cell": {"a": 3.313, "c": 13.476}, "sites": [["Zr", "2g", 0, 0, 0.1258], ["Zr", "2g", 0, 0, 0.3759], ["Mn", "1c", 0.5, 0.5, 0], ["Zn", "1d", 0.5, 0.5, 0.5], ["Zn", "2h", 0.5, 0.5, 0.2524]], "relaxed_in": "r²SCAN", "starting_structure": "a calculated one from the Alexandria database"}, "ground_state": {"method": "r²SCAN", "program": "dft", "energy_above_hull_meV_per_atom": 39, "magnetic_order": "ferromagnetic", "kind_of_order_is_decided_in_this_method": false}, "notes_on_the_results": {"notes": ["The plasma frequency is 3.24 eV in the ab plane and 1.74 along c, with a root mean square of 2.83.", "The resistivity times λ is 16.9 × 10⁻¹⁶ Ω m² in the ab plane and 52.5 along c, with a harmonic mean of 21.8.", "The mean plasma frequency is 1.95 eV for the majority spin and 2.05 eV for the minority spin, which add in squares. In these sums the two spins have 0.21 and 0.32 states per eV and atom, with root-mean-square velocities of 3.60 and 3.03 × 10⁵ m/s. With one relaxation time, the current's spin polarisation is 5%, in favour of the minority spin.", "The remaining notes are on the crystal's structure and ground state.", "The magnetic order is undecided, since the lowest states are too close to rank with confidence."]}, "run_times": {"this_property": ["r²SCAN single point with band energies, 7 runs (8 atoms, 576 k-points, spin-polarised): from 12 s (bands at 63 k-points) to 43 s (bands at 900 k-points) on 16 vCPUs (AMD EPYC), summing to 2.9 min.", "BoltzTraP2, band interpolation and Boltzmann transport, 4 runs (8 atoms): from 4 s (13 bands, 63 irreducible k-points) to 14 s (16 bands, 900 irreducible k-points) on 4 vCPUs, summing to 29 s.", "Together these used 48 vCPU-minutes."]}}